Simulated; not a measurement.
{"formula": "SrLa2Al2O7", "space_group": "I4/mmm", "property": "point defect", "of": {"defect": "Al vacancy"}, "method": {"name": "r²SCAN supercell at one k-point, searched from several starting structures in PBEsol, corrected for its size, and set against HSE06's band edges", "program": "VASP 6.6.1, with our DFT code for the band edges and the permittivity, and pydefect 0.10.1 for the correction"}, "notes": ["Charges from +3 to −3 were calculated, in a supercell of 108 atoms whose images lie 11.3 Å apart. There, at one mean-value k-point, away from Γ, VASP relaxed 50 defect structures with PBEsol, and then, with r²SCAN, the best at each charge that the defect held. A relaxation stops, often at its first step in the second functional, once it is predicted to gain under 4 meV more in the first or 8 meV in the second, and that gain is counted. One that runs out of steps may have up to 50 meV left. The size correction (after Kumagai and Oba) uses a static permittivity of 20 to 26 by axis.", "Only the nearest neighbours are listed, so longer bonds may be left out.", "The remaining notes are on the crystal's structure and ground state.", "The gap in r²SCAN is typically 20 to 30% too narrow, by our tests."], "caution": "Some of these results are doubtful; see the notes after them.", "values": {"stable_charges": null, "transition_levels": null, "formation_energy_with_fermi_level_at_valence_band_top_eV": null, "formation_energy_with_fermi_level_in_mid_gap_eV": null}, "structure": {"cell": {"a": 3.751, "c": 20.582}, "sites": [["Sr", "2a", 0, 0, 0], ["La", "4e", 0, 0, 0.1801], ["Al", "4e", 0, 0, 0.4107], ["O", "2b", 0, 0, 0.5], ["O", "4e", 0, 0, 0.2992], ["O", "8g", 0, 0.5, 0.099]], "relaxed_in": "r²SCAN", "starting_structure": "a calculated one from the Materials Project"}, "ground_state": {"method": "r²SCAN", "program": "our DFT code", "energy_above_hull_meV_per_atom": 8, "magnetic_order": "none"}, "notes_on_the_results": {"notes": ["The band edges are HSE06's, by our DFT code, 4.4 eV apart. Aligned by the mean electrostatic potential, HSE06's valence-band top lies 0.78 eV below r²SCAN's, and its conduction-band bottom 0.28 eV above r²SCAN's, whose gap is 3.31 eV with the supercell's settings. Unless it is said below, a deep level stays put while those edges move, so its depth changes by that edge's shift.", "The defect's levels aren't settled, since at a charge of −1 a run didn't finish or didn't settle.", "The study goes on without counting those runs of the defect, so none of the numbers below is settled. As the Fermi level rises through the gap, the defect's charge goes from +3 to +1, then −2, then −3. (+3/+1) lies 0.43 eV above the valence-band top and 3.95 eV below the conduction-band bottom. It takes more than one electron at once (negative U), and there the charge +2 lies 0.20 eV higher. (+1/−2) isn't settled: it comes out 0.97 eV above the valence-band top and 3.41 eV below the conduction-band bottom, but would move towards the trapped hole's level by as much as that one is too deep, divided by its change of charge. The crossing (+1/−3) doesn't depend on that, and lies 1.16 eV above the valence-band top. (−2/−3) lies 1.73 eV above the valence-band top and 2.65 eV below the conduction-band bottom: its hole traps itself on a single O (one with 1 Al and 4 Sr neighbours). That comes from the closed shell's own orbital, counted from the band edge, which avoids the self-interaction that spreads such a carrier. This level moves with that edge, so HSE06's shift is no part of its depth.", "At a charge of −3, its 5 nearest O (at first 1.84 to 1.89 Å away) move about 0.2 Å outwards. At a charge of +1, one O atom nearby moves 1.5 Å, and then has 2 O at 1.47 Å. At a charge of +3, one O atom nearby moves 1.3 Å, and then has 2 O at 1.40 to 1.59 Å, while one other O atom moves 1.1 Å towards the site, and 4 atoms have between them formed 2 O–O bonds of 1.40 Å. At a charge of −2 the defect has the trapped hole. 70% of its orbital is on one O, with 16% on another O nearby. The first O's bond to Al, of 1.77 Å, lengthens by 0.07 Å, and its 4 bonds to Sr, of 2.48 Å, lengthen by between 0.03 and 0.20 Å.", "Formation energy, not settled: 2.13 eV with the Fermi level in mid-gap (3.20 eV at the valence-band top and −4.44 eV at the conduction-band bottom), under the conditions of growth that favour the defect most, with a chemical potential, counted from the element at 0 K, of −7.23 eV for Al, in equilibrium with O₂ gas at 1000 K and 1 bar, solid LaAlO₃ from the Materials Project and solid La₂O₃ from the Materials Project. Under the conditions that favour it least, it costs 6.94 eV more. Where the energy is below zero, the defect would form until it had moved the Fermi level. These energies put the crystal 8 meV per atom above its competing phases of other formulas, which is within the functional's error, so it is taken as level with them, which narrows the chemical potentials' range or fixes them.", "At a charge of −2 the defect can capture an electron from the conduction-band bottom, which frees 2.65 eV. Its luminescence isn't settled, since its levels aren't, so these numbers are only for information. The atoms then move, by 2.7 amu^½ Å in mass-weighted distance, and give 1.24 eV to phonons, so the emission peaks at 1.41 eV. Of that relaxation, 0.31 eV is the correction for the cell's size, mostly for the ions' polarisation beyond it. The motion and its forces are only those within the cell. By the forces that set off that motion, the phonons' mean energy is 57 meV, and so the Huang–Rhys factor is 22. That makes the band 0.63 eV wide at half its height in the cold, and 0.70 eV at 300 K. The two states' parabolas cross 0.40 eV up, which is the classical barrier to capture without light. Any error in HSE06's gap passes into these energies.", "At a charge of −1 at least one starting structure didn't settle, or rearranged the whole cell, and is left out. At a charge of −1 or above, the vacancy's holes can bond the anions around it in many ways. So further starting structures brought those anions together, or moved one towards the empty site. The most promising new structures, if any, were also relaxed in r²SCAN, and count where it finds them clearly lower. A still lower one isn't ruled out. Much of the conduction-band bottom lies on La, whose 4f levels r²SCAN misplaces, so the defect's levels are less sure than usual."], "on_the_method": {"known_error": "This sort of defect wasn't checked systematically, but donors' levels deeper than 0.1 eV were 0.4 eV from measured ones on average, and anion vacancies' 0.6 eV; formation energies were 0.5 eV off for Schottky and Frenkel pairs, nearly all in halides, and a like calculation of neutral oxygen vacancies was 0.8 eV off."}}, "run_times": {"this_property": ["Our DFT code, r²SCAN single point (12 atoms, 72 k-points): 7 s on 4 vCPUs (Intel Xeon Platinum 8488C).", "Our DFT code, HSE06 single point with band energies (12 atoms, 49 k-points, bands at 4 k-points): 49 s on 16 vCPUs (AMD EPYC).", "Our DFT code, r²SCAN single point with band energies (12 atoms, 144 k-points, bands at 4 k-points): 8 s on 4 vCPUs (Intel Xeon).", "Our DFT code, r²SCAN DFPT Γ-point phonons, permittivity and Born charges with their ground state (12 atoms, 72 k-points, further k-points of its own for the field's response): 82 s on 4 vCPUs (Intel Xeon Platinum 8124M).", "pydefect, finite-size charge corrections, 65 runs: 2 to 11 s each on 4 vCPUs, summing to 3.2 min.", "Its runs, timed or not, include those on the perfect crystal, and any on an element, but not those behind its hull of competing phases."]}}